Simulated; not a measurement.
{"formula": "CsLaZnTe3", "space_group": "Cmcm", "property": "lattice thermal conductivity", "of": {"temperature_K": 300}, "method": {"name": "the phonons' Boltzmann equation with three-phonon, four-phonon and isotope scattering, and wave-like tunnelling between branches, on forces from r²SCAN+rVV10", "program": "The DFT code, phono3py 4.13 and FourPhonon 1.3, with our own scripts for the force constants", "known_error": "In our test of r²SCAN near 300 K on 44 crystals that are bonded in three dimensions, it lay typically 13% above single crystals' measured values and 50% above polycrystals', and one in ten was off by a factor of 2."}, "notes": ["The conductivity is a mean over directions, for the perfect lattice as it is at 0 K, whether or not that survives to this temperature.", "The force constants were fitted to the forces in 118 randomly displaced supercells, with Born charges found by perturbation theory with r²SCAN.", "The strongest bonds set the cubic forces' share, which says little of a loosely held atom.", "The carriers' medians are weighted by the heat that each mode carries, and that of the free path needn't be the product of the other two. These medians follow whichever modes still carry the heat, so more scattering can raise them.", "The carriers' speed along a direction is only its part that way, and the figures that name no direction are of the mean.", "Branches are counted from the lowest at each wavevector.", "The phonons' mesh has 750 wavevectors, and a listed mode's share of the heat is that of all its equivalent wavevectors together. The modes nearest Γ also stand for the longer waves that the mesh misses, so their shares, and those of the lowest frequencies, depend on the mesh.", "Tunnelling between branches is in the conductivity, and is left out of the shares of the heat and of the medians.", "An element's sites are numbered in the order in which the structure lists them.", "Wavevectors q are in the reciprocal axes of the conventional cell. After ≡ comes the shortest equivalent one.", "The values leave out spin–orbit coupling.", "The remaining notes are on the crystal's structure and ground state.", "The gap in r²SCAN+rVV10 is typically 20 to 30% too narrow, by our tests.", "With spin–orbit coupling a gap in r²SCAN+rVV10 is usually too narrow, so it needn't be nearer the real one than the gap without."], "caution": "Some of these results are doubtful; see the notes after them.", "values": {"conductivity_W_per_m_K": 0.87, "conductivity_by_axis_W_per_m_K": {"a": 1.4, "b": 0.38, "c": 0.81}, "isotopically_pure_conductivity_W_per_m_K": 0.88, "conductivity_in_100_nm_grains_W_per_m_K": 0.74, "conductivity_by_axis_within_one_100_nm_grain_W_per_m_K": {"a": 1.2, "b": 0.31, "c": 0.72}, "frequency_below_which_heat_is_carried_in_100_nm_grains_cm-1": {"50%": 33, "90%": 108}, "percent_of_heat_by_the_lowest_three_branches_in_100_nm_grains": 47, "lattice_thermal_diffusivity_mm2_per_s": 0.82, "isochoric_heat_capacity_MJ_per_m3_K": 1.06, "heat_carriers": {"median_free_path_nm": 12, "median_speed_km_per_s": 1.3, "median_lifetime_ps": 9.4, "percent_of_heat_capacity_that_carries_half_the_heat": 2.7}, "heat_carriers_along_the_best_direction": {"median_speed_km_per_s": 1.2, "median_lifetime_ps": 9.5, "percent_of_heat_capacity_that_carries_half_the_heat": 1.7}, "heat_carriers_along_the_worst_direction": {"median_speed_km_per_s": 0.81, "median_lifetime_ps": 13, "percent_of_heat_capacity_that_carries_half_the_heat": 0.48}, "frequency_below_which_heat_is_carried_cm-1": {"50%": 30, "90%": 87}, "percent_of_heat_by_frequency_cm-1": {"0 to 20": 26, "20 to 40": 39, "40 to 60": 15, "60 to 80": 8, "80 to 100": 3, "100 to 120": 2, "120 to 140": 3, "over 140": 4}, "percent_of_heat_by_branch": {"1": 18, "2": 18, "3": 17, "4": 10, "5": 7, "6": 2, "7 to 36": 29}, "modes_that_carry_the_most_heat": [{"branch": 3, "at": "q = (1/15, 0, 0)", "equivalent_wavevectors": 2, "frequency_cm-1": 15, "speed_km_per_s": 2.9, "lifetime_ps": 60, "percent_of_heat": 3.1}, {"branch": 2, "at": "q = (1/15, 1/5, 0)", "equivalent_wavevectors": 4, "frequency_cm-1": 9, "speed_km_per_s": 1.4, "lifetime_ps": 79, "percent_of_heat": 1.5}, {"branch": 3, "at": "q = (0, 1/5, 0)", "equivalent_wavevectors": 2, "frequency_cm-1": 9, "speed_km_per_s": 2.1, "lifetime_ps": 71, "percent_of_heat": 1.4}, {"branch": 3, "at": "q = (1/15, 1/5, 0)", "equivalent_wavevectors": 4, "frequency_cm-1": 18, "speed_km_per_s": 2.8, "lifetime_ps": 18, "percent_of_heat": 1.3}, {"branch": 2, "at": "q = (1/15, 0, 1/5)", "equivalent_wavevectors": 4, "frequency_cm-1": 14, "speed_km_per_s": 1.7, "lifetime_ps": 43, "percent_of_heat": 1.3}, {"branch": 1, "at": "q = (1/15, 0, 0)", "equivalent_wavevectors": 2, "frequency_cm-1": 8, "speed_km_per_s": 1.7, "lifetime_ps": 61, "percent_of_heat": 1.0}, {"branch": 2, "at": "q = (0, 0, 1/5)", "equivalent_wavevectors": 2, "frequency_cm-1": 9, "speed_km_per_s": 1.7, "lifetime_ps": 50, "percent_of_heat": 1.0}, {"branch": 1, "at": "q = (1/15, 1/5, 0)", "equivalent_wavevectors": 4, "frequency_cm-1": 9, "speed_km_per_s": 1.6, "lifetime_ps": 38, "percent_of_heat": 1.0}], "heat_capacity_weighted_anharmonic_linewidth_percent_of_frequency": 3.1, "cubic_forces_at_classical_thermal_displacements_percent_of_harmonic": 22, "four_phonon_percent_of_heat_carrying_phonons_scattering": 12, "tunnelling_percent_of_conductivity": 11}, "structure": {"cell": {"a": 4.548, "b": 16.606, "c": 12.138}, "sites": [["Cs", "4c", 0, 0.2582, 0.25], ["La", "4a", 0, 0, 0], ["Zn", "4c", 0, 0.5414, 0.25], ["Te", "4c", 0, 0.9426, 0.25], ["Te", "8f", 0, 0.3723, 0.5671]], "relaxed_in": "r²SCAN+rVV10", "starting_structure": "a measured one from the Crystallography Open Database"}, "ground_state": {"method": "r²SCAN+rVV10", "program": "dft", "energy_above_hull_meV_per_atom": 0, "magnetic_order": "none"}, "notes_on_the_results": {"notes": ["The conductivity would be 13% higher without four-phonon scattering, and 2% lower in the relaxation-time approximation.", "Our own correction for the longest sound waves, which phono3py's mesh samples poorly, gives 6% of the conductivity.", "The grains' walls are taken to scatter every phonon. The conductivity in grains includes 0.09 W/(m K) of tunnelling, which was calculated again with the walls' scattering added to the modes' widths. The values by axis within one grain include tunnelling.", "Tunnelling isn't calculated again for the mean values without four-phonon scattering and with one isotope of each element, but is held at 0.09 W/(m K).", "By the fitted force constants, the lowest optical mode at Γ is 22 cm⁻¹, with 43% of its kinetic energy on Te (29% on Te2 and 14% on Te1), 28% on Cs and 28% on La; and the lowest mode of the waves that double the cell, at the zone-boundary point q = (1, 0, 0) ≡ (0, 1, 0), is 9 cm⁻¹, moving the atoms mostly along c, with 47% of its kinetic energy on Te (38% on Te2), 30% on Cs and 18% on La. Under 40 cm⁻¹ the fit can be off by tens of cm⁻¹, and can hide a weak instability. A mode can be low because its atoms are heavy, so these shares needn't show which atom is held most loosely.", "In its harmonic spectrum, by frozen waves, a mode at Γ or on the zone's boundary is too soft, beside the calculation's noise, to be sure of its frequency or that it's real."]}, "run_times": {"this_property": ["Drawing of randomly displaced supercells: 1 s on 4 vCPUs (Intel Xeon).", "r²SCAN+rVV10 single point, 77 runs: from 22 s (36 atoms, 2×2×2 k-mesh) to 6.3 min (60 atoms, 8 k-points) on 4 vCPUs, summing to 80 min.", "r²SCAN+rVV10 single point, 39 runs: from 11 s (36 atoms, 2×2×2 k-mesh) to 49 s (60 atoms, 2×2×2 k-mesh) on 16 vCPUs, summing to 13 min.", "r²SCAN+rVV10 single point, 6 runs: from 3 s (60 atoms, 2×2×2 k-mesh) to 4 s (60 atoms, 8 k-points) on one H100 GPU, summing to 22 s.", "r²SCAN DFPT permittivity and Born charges with their ground state (12 atoms, 48 k-points, 216-point k-mesh for the density and further k-points of its own for the field's response): 9.3 min on 4 vCPUs (Intel Xeon Platinum 8375C).", "phono3py and FourPhonon, phonon Boltzmann transport with three-phonon scattering and randomly sampled four-phonon processes, after a fit of force constants to given forces (12 atoms, 750 three-phonon q-points): 3.7 min on 16 vCPUs (AMD EPYC).", "Together these used 10 vCPU-hours and 22 s of an H100."]}}